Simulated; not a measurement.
{"formula": "CrNiSi", "space_group": "Pnma", "property": "dilute substitutional solute", "of": {"solute": "Ga"}, "method": {"name": "r²SCAN supercell, relaxed in a fixed cell and corrected for its strain", "program": "dft", "known_error": "In pure non-magnetic metals, plain r²SCAN missed 22 measured heats of solution by 0.13 eV on average and up to 0.5, 32 changes of volume by 0.6 Å³ and up to 3.8, with transition metals' the worst, and 18 bindings with a vacancy by 0.07 eV and up to 0.2, and all three heats at saturation were 0.3 to 0.7 eV too high; no compound was checked; no magnet was checked in this functional."}, "notes": ["One atom of Ga took the place of one of Si or Cr or Ni in an antiferromagnetic supercell of 72 atoms that repeats every 9.7 Å, and the atoms were relaxed in the fixed cell. Each of six unlike sites was calculated.", "The remaining notes are on the crystal's structure and ground state.", "r²SCAN can give a metal moments that are too large, or that the real one lacks, and can choose the wrong order.", "r²SCAN's large moments on Cr made several metals' volumes over 5% too large in our tests."], "caution": "The crystal's structure or ground state is in some doubt; see the notes after the results.", "values": {"replaces": "Si", "heat_of_solution_from_its_element_eV": -0.14, "chemical_potential_of_the_replaced_atom_for_that_heat_from_its_element_eV": -0.9, "heat_of_solution_at_saturation_eV": 0.32, "change_of_volume_Å3_per_solute_atom": 3.2}, "structure": {"cell": {"a": 5.879, "b": 3.684, "c": 6.808}, "sites": [["Cr", "4c", 0.0178, 0.25, 0.1774], ["Ni", "4c", 0.1541, 0.25, 0.5624], ["Si", "4c", 0.2741, 0.25, 0.8769]], "relaxed_in": "r²SCAN", "starting_structure": "a calculated one from the Materials Project"}, "ground_state": {"method": "r²SCAN", "program": "dft", "energy_above_hull_meV_per_atom": 0, "magnetic_order": "antiferromagnetic"}, "notes_on_the_results": {"notes": ["Its heat of solution on Si is −0.14 eV, counted from α-Ga (space group Cmce), so dissolving it gives off heat. That is for the growth of the host that favours the solute most, with a chemical potential, counted from the element at 0 K, of −0.90 eV for Si, in equilibrium with elemental Cr and solid Cr₆Ni₁₆Si₇ from the Materials Project. The heat would be −0.11 eV on Si, 0.74 eV on Cr, 0.80 eV on Ni, 0.98 eV on Cr and 1.11 eV on Ni, in the growth that favours each. So those differences needn't be site preferences. The Ga prefers the site of Si to that of Cr by 1.20 eV where the host is grown poorest in Si, the site of Si to that of Cr by 0.21 eV where it is poorest in Cr, and the site of Si to that of Ni by 0.36 eV where it is poorest in Ni. At saturation the heat on Si is 0.32 eV, with chemical potentials, counted from the elements at 0 K, of −0.46 eV for Ga and −0.90 eV for Si, in equilibrium with elemental Cr, solid Ni₂Ga₃ from the Materials Project and solid Cr₆Ni₁₆Si₇ from the Materials Project. The higher the heat at saturation, the less dissolves.", "With the Ga on Si, relaxing moves the nearest atoms: 4 Ni by 0.07 Å outwards on average; 5 Cr by 0.04 Å outwards on average. The Ga ends 0.03 Å off the site, and as nearest neighbours has 4 Ni at 2.34 Å and 5 Cr at 2.57 to 2.64 Å. By the cell's stress and the host's bulk modulus, each atom of Ga would swell the crystal by 3.2 Å³, or 26% of a mean atom's volume. The Ga itself has next to no moment. The cell has a net moment of 0.19 μB.", "On Si the Ga would change the volume by +3.2 Å³, and has 4 Ni at 2.33 to 2.36 Å and 5 Cr at 2.58 to 2.62 Å. On Cr it would change the volume by +2.7 Å³, and has 6 Ni at 2.57 to 2.75 Å, 5 Si at 2.58 to 2.67 Å and 2 Cr at 3.03 Å. On Ni it would change the volume by +6.7 Å³, and has 4 Si at 2.40 to 2.44 Å, 6 Cr at 2.66 to 2.76 Å and 2 Ni at 2.71 Å. On Cr it would change the volume by +2.7 Å³, and has 5 Si at 2.56 to 2.63 Å, 6 Ni at 2.66 to 2.77 Å and 2 Cr at 3.06 Å.", "No site between the atoms was calculated. Each cell was relaxed again after the Ga had been pushed 0.3 Å off its place, so that no symmetry could hold it. That gained no more than 0.02 eV. A lower form may still have been missed. Zero-point motion and the entropy of vibrations are left out.", "The remaining notes are on the crystal's structure and ground state.", "In its magnetic order, a distortion shifts atoms by up to 0.02 Å, which is averaged out in the structure that is given."]}, "run_times": {"this_property": ["Choice of a supercell: 2 s on 16 vCPUs (AMD EPYC).", "r²SCAN single point, 9 runs (spin-polarised): from 5.5 min (24 atoms, 525 k-points) to 23 min (72 atoms, 175 k-points) on 16 vCPUs (Intel Xeon), summing to 2.3 h.", "r²SCAN relaxation in a fixed cell, 18 runs (72 atoms, 3×3×3 k-mesh, spin-polarised): from 2.5 min (5 steps) to 10 min (6 steps) on 16 vCPUs, summing to 1.7 h.", "Together these used 64 vCPU-hours.", "Its runs, timed or not, include those on the perfect crystal, but not any shared ones behind its elements' energies and its competing phases."]}}